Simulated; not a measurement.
{"formula": "Ba2CaBi2", "space_group": "Cmc2_1", "property": "band gap under pressure", "method": {"name": "r²SCAN+rVV10, from cells of slightly less and more volume with the shape and atoms relaxed, at 0 K", "program": "dft", "known_error": "In our tests of r²SCAN on nine mostly stiff crystals without moments, the gap's dE/d ln V was on average 1.0 eV from the measured one and its dE/dP 7 meV per GPa, though a soft crystal's error per GPa can be many times that."}, "notes": ["The slopes leave out spin–orbit coupling, which can change them.", "The remaining notes are on the crystal's structure and ground state.", "Without spin–orbit coupling, the gap in r²SCAN+rVV10 of a compound of Pb, Bi or Po can be far wider than the real one, as it is in PbTe and Bi₂Te₃.", "With spin–orbit coupling a gap in r²SCAN+rVV10 is usually too narrow, so it needn't be nearer the real one than the gap without."], "values": {"gap_slope_with_pressure_meV_per_GPa": -102, "gap_slope_with_log_volume_eV": 2.47, "least_direct_gap_slope_with_log_volume_eV": 1.08, "hydrostatic_bulk_modulus_GPa": 24.3}, "structure": {"cell": {"a": 5.169, "b": 19.292, "c": 8.694}, "sites": [["Ba", "4a", 0, 0.0361, 0], ["Ba", "4a", 0, 0.2018, 0.3338], ["Ca", "4a", 0, 0.404, 0.1521], ["Bi", "4a", 0, 0.1762, 0.7428], ["Bi", "4a", 0, 0.438, 0.7903]], "relaxed_in": "r²SCAN+rVV10", "starting_structure": "a calculated one from the Alexandria database"}, "ground_state": {"method": "r²SCAN+rVV10", "program": "dft", "energy_above_hull_meV_per_atom": 1, "band_gap_eV": 1.17, "band_gap_with_spin_orbit_eV": 0.8, "magnetic_order": "none"}, "notes_on_the_results": {"notes": ["With 2% less and more volume (steps of 0.02 in ln V), and the shape and atoms relaxed, the pressure changes by +0.49 and −0.48 GPa, which is a bulk modulus of 24.3 GPa. Each 1% of volume changes a by 0.11%, b by 0.22% and c by 0.68%.", "The r²SCAN+rVV10 gap changes by −51 meV when squeezed and by +48 meV when stretched, so dE/d ln V is 2.47 eV and dE/dP is −101.7 meV per GPa.", "The least direct gap changes by −23 meV when squeezed and by +20 meV when stretched, so its dE/d ln V is 1.08 eV and its dE/dP is −44.5 meV per GPa."]}, "run_times": {"this_property": ["r²SCAN+rVV10 relaxation in a fixed cell, 8 runs (10 atoms, 120 k-points): from 13 s (1 step) to 36 s (4 steps) on 16 vCPUs (AMD EPYC), summing to 3.2 min.", "r²SCAN+rVV10 single point with band energies, 3 runs (10 atoms, 24 k-points, bands at 17 k-points): 24 to 27 s each on 4 vCPUs (AMD EPYC), summing to 78 s.", "Together these used 56 vCPU-minutes."]}}